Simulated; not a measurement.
{"formula": "BaGaSnH", "space_group": "P3m1", "property": "lattice thermal conductivity", "of": {"temperature_K": 300}, "method": {"name": "the phonons' Boltzmann equation with three-phonon, four-phonon and isotope scattering, and wave-like tunnelling between branches, on forces from r²SCAN", "program": "The DFT code, phono3py 4.13 and FourPhonon 1.3, with our own scripts for the force constants", "known_error": "In our test of r²SCAN near 300 K on 44 crystals that are bonded in three dimensions, it lay typically 13% above single crystals' measured values and 50% above polycrystals', and one in ten was off by a factor of 2. None of those was a metal or a magnet, or held hydrogen."}, "notes": ["The crystal is taken as perfectly ordered, and any mixing of its elements on one kind of site, as in a solid solution, would usually lower the conductivity, and greatly if their masses differ widely.", "The conductivity is a mean over directions, for the perfect lattice as it is at 0 K, whether or not that survives to this temperature.", "The force constants were fitted to the forces in 150 randomly displaced supercells, with Born charges found by perturbation theory with r²SCAN.", "The strongest bonds set the cubic forces' share, which says little of a loosely held atom.", "The carriers' medians are weighted by the heat that each mode carries, and that of the free path needn't be the product of the other two. These medians follow whichever modes still carry the heat, so more scattering can raise them.", "Branches are counted from the lowest at each wavevector.", "The phonons' mesh has 3,757 wavevectors, and a listed mode's share of the heat is that of all its equivalent wavevectors together. The modes nearest Γ also stand for the longer waves that the mesh misses, so their shares, and those of the lowest frequencies, depend on the mesh.", "Tunnelling between branches is in the conductivity, and is left out of the shares of the heat and of the medians.", "The grains' walls are taken to scatter every phonon. The values by axis within one grain include tunnelling.", "Hydrogen's zero-point motion is large, and its effect on the force constants is left out. In our test, r²SCAN gave LiH 1.5 times its measured conductivity, and NaH 3 times a pressed pellet's.", "Wavevectors q are in the reciprocal axes of the conventional cell.", "The values leave out spin–orbit coupling.", "The remaining notes are on the crystal's structure and ground state.", "With spin–orbit coupling a gap in r²SCAN is usually too narrow, so it needn't be nearer the real one than the gap without."], "values": {"conductivity_W_per_m_K": 7.4, "conductivity_by_axis_W_per_m_K": {"a": 8.5, "b": 8.5, "c": 5.3}, "isotopically_pure_conductivity_W_per_m_K": 7.6, "conductivity_in_100_nm_grains_W_per_m_K": 5.2, "conductivity_by_axis_within_one_100_nm_grain_W_per_m_K": {"a": 6.0, "b": 6.0, "c": 3.7}, "frequency_below_which_heat_is_carried_in_100_nm_grains_cm-1": {"50%": 64, "90%": 99}, "percent_of_heat_by_the_lowest_three_branches_in_100_nm_grains": 75, "lattice_thermal_diffusivity_mm2_per_s": 5.4, "isochoric_heat_capacity_MJ_per_m3_K": 1.36, "heat_carriers": {"median_free_path_nm": 34, "median_speed_km_per_s": 1.9, "median_lifetime_ps": 17, "percent_of_heat_capacity_that_carries_half_the_heat": 5.2}, "frequency_below_which_heat_is_carried_cm-1": {"50%": 60, "90%": 94}, "percent_of_heat_by_frequency_cm-1": {"0 to 20": 5, "20 to 40": 19, "40 to 60": 26, "60 to 80": 31, "80 to 100": 12, "100 to 120": 4, "over 120": 3}, "percent_of_heat_by_branch": {"1": 21, "2": 30, "3": 30, "4": 8, "5": 5, "6": 4, "7 to 12": 3}, "modes_that_carry_the_most_heat": [{"branch": 3, "at": "q = (1/17, 0, 0)", "equivalent_wavevectors": 6, "frequency_cm-1": 22, "speed_km_per_s": 4.4, "lifetime_ps": 64, "percent_of_heat": 2.1}, {"branch": 2, "at": "q = (1/17, 0, 0)", "equivalent_wavevectors": 6, "frequency_cm-1": 13, "speed_km_per_s": 2.8, "lifetime_ps": 86, "percent_of_heat": 1.1}, {"branch": 3, "at": "q = (1/17, 0, 1/13)", "equivalent_wavevectors": 6, "frequency_cm-1": 24, "speed_km_per_s": 3.5, "lifetime_ps": 62, "percent_of_heat": 1.1}, {"branch": 2, "at": "q = (1/17, 1/17, 1/13)", "equivalent_wavevectors": 12, "frequency_cm-1": 25, "speed_km_per_s": 3.0, "lifetime_ps": 46, "percent_of_heat": 1.0}, {"branch": 2, "at": "q = (0, 1/17, 1/13)", "equivalent_wavevectors": 6, "frequency_cm-1": 14, "speed_km_per_s": 2.0, "lifetime_ps": 140, "percent_of_heat": 0.8}, {"branch": 3, "at": "q = (2/17, 1/17, 0)", "equivalent_wavevectors": 12, "frequency_cm-1": 55, "speed_km_per_s": 3.9, "lifetime_ps": 24, "percent_of_heat": 0.8}, {"branch": 3, "at": "q = (0, 1/17, 1/13)", "equivalent_wavevectors": 6, "frequency_cm-1": 29, "speed_km_per_s": 4.3, "lifetime_ps": 28, "percent_of_heat": 0.8}, {"branch": 3, "at": "q = (0, 0, 1/13)", "equivalent_wavevectors": 2, "frequency_cm-1": 15, "speed_km_per_s": 3.1, "lifetime_ps": 130, "percent_of_heat": 0.8}], "heat_capacity_weighted_anharmonic_linewidth_percent_of_frequency": 0.8, "cubic_forces_at_classical_thermal_displacements_percent_of_harmonic": 21, "four_phonon_percent_of_heat_carrying_phonons_scattering": 10, "tunnelling_percent_of_conductivity": 1}, "structure": {"cell": {"a": 4.561, "c": 5.387}, "sites": [["Ba", "1a", 0, 0, 0], ["Ga", "1b", "1/3", "2/3", 0.4172], ["Sn", "1c", "2/3", "1/3", 0.5419], ["H", "1b", "1/3", "2/3", 0.0985]], "relaxed_in": "r²SCAN", "starting_structure": "a calculated one from the Materials Project"}, "ground_state": {"method": "r²SCAN", "program": "dft", "energy_above_hull_meV_per_atom": 0, "magnetic_order": "none"}, "notes_on_the_results": {"notes": ["The conductivity would be 13% higher without four-phonon scattering, and 3% lower in the relaxation-time approximation.", "Our own correction for the longest sound waves, which phono3py's mesh samples poorly, gives 4% of the conductivity.", "By the fitted force constants, the lowest optical mode at Γ is 90 cm⁻¹, moving the atoms mostly perpendicular to c, with 58% of its kinetic energy on Ba, 29% on Sn and 14% on Ga; and the lowest mode of the waves that double the cell, at L, is 52 cm⁻¹, moving the atoms mostly perpendicular to c, with 43% of its kinetic energy on Ba, 35% on Sn and 22% on Ga. A mode can be low because its atoms are heavy, so these shares needn't show which atom is held most loosely.", "A separate calculation of its harmonic spectrum, by frozen waves, found no imaginary mode at its own wavevectors.", "The remaining notes are on the crystal's structure and ground state.", "At its size, the gap in r²SCAN is typically 20 to 40% too narrow, by our tests, and can be under half the real one."]}, "run_times": {"this_property": ["Drawing of randomly displaced supercells: 1 s on 4 vCPUs (Intel Xeon).", "r²SCAN single point, 140 runs: from 7 s (16 atoms, 12 k-points) to 28 s (24 atoms, 12 k-points) on 4 vCPUs, summing to 38 min.", "r²SCAN single point, 14 runs: from 9 s (32 atoms, 12 k-points) to 21 s (32 atoms, 3×3×3 k-mesh) on 16 vCPUs (AMD EPYC), summing to 2.8 min.", "r²SCAN DFPT permittivity and Born charges with their ground state (4 atoms, 448 k-points, 1,183-point k-mesh for the density and further k-points of its own for the field's response): 24 s on 16 vCPUs (AMD EPYC).", "phono3py and FourPhonon, phonon Boltzmann transport with three-phonon scattering and randomly sampled four-phonon processes, after a fit of force constants to given forces (4 atoms, 3,757 three-phonon q-points): 3.8 min on 16 vCPUs (AMD EPYC).", "Together these used 4.4 vCPU-hours."]}}